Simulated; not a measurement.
{"series": "The step along [3-31] on WSi₂(110)", "what_changes": "the terraces' width", "about": "These values are gathered from the members' own records, and the series may have further members that aren't given here. A pair of members is compared in the methods that have both. The methods disagree on it if two put it in opposite orders, each by more than any stated margin, and it's otherwise too close to tell if one is within that margin. Signs are counted likewise. A percentage is null where the mean size is within the margin. Agreement between methods doesn't show that they're right.", "quantities": [{"quantity": "the step's energy, in meV/Å", "methods_and_checks": ["Single points in VASP on PBEsol's structures, each stretched to the method's own bulk lattice, at 0 K and with no reconstruction. The slabs are about 18 Å thick, with 0.3 eV of smearing. The method missed our check against 13 measured step energies: r²SCAN+rVV10 was within 20% on Cu, Ag, Pt and Pb, but far off on TiN(111) and Nb(110). Its dipoles were 28% and 76% under two measured ones."], "members": [{"member": "3.4 Å, on (2 1 -3)", "r²SCAN+rVV10": 177.1, "PBEsol": 173.9, "RPBE": 139.6, "LDA": 177.3}, {"member": "5.6 Å, on (3 2 -3)", "r²SCAN+rVV10": 149.2, "PBEsol": 148.6, "RPBE": 113.5, "LDA": 151.3}, {"member": "7.9 Å, on (4 3 -3)", "r²SCAN+rVV10": 134.9, "PBEsol": 137.4, "RPBE": 101.2, "LDA": 140.7}, {"member": "10.2 Å, on (5 4 -3)", "note": "The thinner slab moves PBEsol's dipole of 0.021 debye by 0.025, so the dipoles are only rough.", "r²SCAN+rVV10": 134.6, "PBEsol": 137.8, "RPBE": 100.7, "LDA": 142.0}], "agreement": {"margin": 3.0, "all methods": {"on_each_member's_sign": {"agree": 4, "disagree": 0}, "on_each_pair's_order": {"agree": 5, "disagree": 0, "too_close_to_tell": 1}}, "PBEsol against r²SCAN+rVV10": {"on_each_member's_sign": {"agree": 4, "disagree": 0}, "on_each_pair's_order": {"agree": 5, "disagree": 0, "too_close_to_tell": 1}, "mean_difference": 0.475, "mean_absolute_difference_as_percent_of_the_mean_size": 1.6, "mean_absolute_difference_in_changes_between_members_as_percent_of_their_mean_size": 15.7}, "RPBE against r²SCAN+rVV10": {"on_each_member's_sign": {"agree": 4, "disagree": 0}, "on_each_pair's_order": {"agree": 5, "disagree": 0, "too_close_to_tell": 1}, "mean_difference": -35.2, "mean_absolute_difference_as_percent_of_the_mean_size": 23.6, "mean_absolute_difference_in_changes_between_members_as_percent_of_their_mean_size": 9.3}, "LDA against r²SCAN+rVV10": {"on_each_member's_sign": {"agree": 4, "disagree": 0}, "on_each_pair's_order": {"agree": 5, "disagree": 0, "too_close_to_tell": 1}, "mean_difference": 3.88, "mean_absolute_difference_as_percent_of_the_mean_size": 2.6, "mean_absolute_difference_in_changes_between_members_as_percent_of_their_mean_size": 17.8}}}, {"quantity": "the step's dipole, in debye for each period", "methods_and_checks": ["Single points in VASP on PBEsol's structures, each stretched to the method's own bulk lattice, at 0 K and with no reconstruction. The slabs are about 18 Å thick, with 0.3 eV of smearing. The method missed our check against 13 measured step energies: r²SCAN+rVV10 was within 20% on Cu, Ag, Pt and Pb, but far off on TiN(111) and Nb(110). Its dipoles were 28% and 76% under two measured ones."], "members": [{"member": "3.4 Å, on (2 1 -3)", "r²SCAN+rVV10": -0.039, "PBEsol": 0.027, "RPBE": 0.007, "LDA": 0.027}, {"member": "5.6 Å, on (3 2 -3)", "r²SCAN+rVV10": -0.153, "PBEsol": -0.058, "RPBE": -0.088, "LDA": -0.055}, {"member": "7.9 Å, on (4 3 -3)", "r²SCAN+rVV10": -0.026, "PBEsol": 0.056, "RPBE": 0.022, "LDA": 0.058}, {"member": "10.2 Å, on (5 4 -3)", "note": "The thinner slab moves PBEsol's dipole of 0.021 debye by 0.025, so the dipoles are only rough.", "r²SCAN+rVV10": -0.069, "PBEsol": 0.021, "RPBE": -0.014, "LDA": 0.023}], "agreement": {"margin": 0.02, "all methods": {"on_each_member's_sign": {"agree": 1, "disagree": 3}, "on_each_pair's_order": {"agree": 4, "disagree": 0, "too_close_to_tell": 2}}, "PBEsol against r²SCAN+rVV10": {"on_each_member's_sign": {"agree": 1, "disagree": 3}, "on_each_pair's_order": {"agree": 4, "disagree": 0, "too_close_to_tell": 2}, "mean_difference": 0.0833, "mean_absolute_difference_as_percent_of_the_mean_size": 116.0, "mean_absolute_difference_in_changes_between_members_as_percent_of_their_mean_size": 23.1}, "RPBE against r²SCAN+rVV10": {"on_each_member's_sign": {"agree": 1, "disagree": 1, "too_close_to_tell": 2}, "on_each_pair's_order": {"agree": 5, "disagree": 0, "too_close_to_tell": 1}, "mean_difference": 0.0535, "mean_absolute_difference_as_percent_of_the_mean_size": 74.6, "mean_absolute_difference_in_changes_between_members_as_percent_of_their_mean_size": 15.6}, "LDA against r²SCAN+rVV10": {"on_each_member's_sign": {"agree": 1, "disagree": 3}, "on_each_pair's_order": {"agree": 4, "disagree": 0, "too_close_to_tell": 2}, "mean_difference": 0.085, "mean_absolute_difference_as_percent_of_the_mean_size": 118.5, "mean_absolute_difference_in_changes_between_members_as_percent_of_their_mean_size": 25.3}}}]}